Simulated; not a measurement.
{"formula": "CaCuScSeS2", "space_group": "Cmcm", "property": "infrared spectrum", "method": {"name": "r²SCAN, from the harmonic vibrations at Γ and the Born charges", "program": "dft", "known_error": "In our tests of r²SCAN on 200 measured infrared and Raman lines of 41 crystals, half of the frequencies were within 1.6% and nine in ten within 7%, soft ones worst, but no intensity was compared with a measurement."}, "notes": ["By symmetry, the optical modes are 5Ag + 4B1g + B2g + 5B3g, seen in Raman spectra alone; 6B1u + 6B2u + 4B3u, seen in infrared spectra alone; and 2Au, seen in neither.", "Only a few kinds of bond are examined in naming a mode's motion, so it may also stretch others.", "The lines are at their harmonic, transverse frequencies. Stability away from Γ wasn't calculated. Intensities are areas, averaged over directions and for a mole of the formula as it's written. A relative one has the largest as 100, and is null where symmetry forbids the line. Brackets give the direction of the field that is absorbed. Only the main shares of the kinetic energy are given.", "The remaining notes are on the crystal's structure and ground state.", "r²SCAN puts Cu's and Ag's filled d levels too high, so such a compound's gap is typically 0.6 to 1.1 eV too narrow, and can close."], "values": {"infrared_active_lines": 16, "strongest_line_cm-1": 205, "its_intensity_km_per_mol": 1189, "total_intensity_km_per_mol": 2987, "highest_polar_longitudinal_frequency_cm-1": 346, "lines": [{"frequency_cm-1": 62, "symmetry": "B1u (∥ c)", "relative_intensity": 2, "raman_active": false, "kinetic_energy": "Ca 48%, Sc 21%, S 18%"}, {"frequency_cm-1": 68, "symmetry": "B1g", "relative_intensity": null, "raman_active": true, "kinetic_energy": "Cu 54%, Se 35%"}, {"frequency_cm-1": 77, "symmetry": "Ag", "relative_intensity": null, "raman_active": true, "kinetic_energy": "Cu 46%, Se 32%"}, {"frequency_cm-1": 94, "symmetry": "B3g", "relative_intensity": null, "raman_active": true, "kinetic_energy": "Cu 50%, S 25%, Ca 24%"}, {"frequency_cm-1": 95, "symmetry": "B3u (∥ a)", "relative_intensity": 0, "raman_active": false, "kinetic_energy": "Cu 46%, Sc 25%, S 22%"}, {"frequency_cm-1": 97, "symmetry": "Au", "relative_intensity": null, "raman_active": false, "kinetic_energy": "Sc 55%, S 45%"}, {"frequency_cm-1": 113, "symmetry": "B1u (∥ c)", "relative_intensity": 0, "raman_active": false, "kinetic_energy": "Cu 49%, Se 37%"}, {"frequency_cm-1": 127, "symmetry": "B3g", "relative_intensity": null, "raman_active": true, "kinetic_energy": "Ca 61%, Cu 24%"}, {"frequency_cm-1": 137, "symmetry": "B2u (∥ b)", "relative_intensity": 2, "raman_active": false, "kinetic_energy": "Cu 50%, Sc 21%, S 20%"}, {"frequency_cm-1": 137, "symmetry": "B1g", "relative_intensity": null, "raman_active": true, "kinetic_energy": "Ca 65%, Cu 21%"}, {"frequency_cm-1": 147, "symmetry": "B3g", "relative_intensity": null, "raman_active": true, "kinetic_energy": "Se 83%"}, {"frequency_cm-1": 150, "symmetry": "B1u (∥ c)", "relative_intensity": 42, "raman_active": false, "kinetic_energy": "Sc 33%, S 30%, Ca 30%"}, {"frequency_cm-1": 151, "symmetry": "B3u (∥ a)", "relative_intensity": 0, "raman_active": false, "kinetic_energy": "Ca 68%, Sc 24%"}, {"frequency_cm-1": 168, "symmetry": "Ag", "relative_intensity": null, "raman_active": true, "kinetic_energy": "Ca 67%, Cu 24%"}, {"frequency_cm-1": 173, "symmetry": "B1u (∥ c)", "relative_intensity": 19, "raman_active": false, "kinetic_energy": "Sc 58%, Se 20%, S 15%"}, {"frequency_cm-1": 185, "symmetry": "B2u (∥ b)", "relative_intensity": 39, "raman_active": false, "kinetic_energy": "Ca 71%, S 24%"}, {"frequency_cm-1": 192, "symmetry": "B1g", "relative_intensity": null, "raman_active": true, "kinetic_energy": "Se 64%, Cu 24%", "motion": "stretches Cu–Se"}, {"frequency_cm-1": 194, "symmetry": "B3u (∥ a)", "relative_intensity": 3, "raman_active": false, "kinetic_energy": "Se 66%, Cu 25%", "motion": "stretches Cu–Se"}, {"frequency_cm-1": 194, "symmetry": "Au", "relative_intensity": null, "raman_active": false, "kinetic_energy": "S 55%, Sc 45%"}, {"frequency_cm-1": 194, "symmetry": "B2u (∥ b)", "relative_intensity": 0, "raman_active": false, "kinetic_energy": "Se 46%, Sc 25%, Cu 15%"}, {"frequency_cm-1": 198, "symmetry": "B2g", "relative_intensity": null, "raman_active": true, "kinetic_energy": "S 100%"}, {"frequency_cm-1": 199, "symmetry": "Ag", "relative_intensity": null, "raman_active": true, "kinetic_energy": "Se 62%, Cu 19%, Ca 19%", "motion": "stretches Cu–Se"}, {"frequency_cm-1": 205, "symmetry": "B3u (∥ a)", "relative_intensity": 100, "raman_active": false, "kinetic_energy": "S 53%, Sc 35%"}, {"frequency_cm-1": 210, "symmetry": "B1g", "relative_intensity": null, "raman_active": true, "kinetic_energy": "S 85%"}, {"frequency_cm-1": 217, "symmetry": "B2u (∥ b)", "relative_intensity": 3, "raman_active": false, "kinetic_energy": "Sc 61%, Se 25%"}, {"frequency_cm-1": 256, "symmetry": "B1u (∥ c)", "relative_intensity": 24, "raman_active": false, "kinetic_energy": "S 49%, Sc 39%"}, {"frequency_cm-1": 260, "symmetry": "B3g", "relative_intensity": null, "raman_active": true, "kinetic_energy": "S 85%"}, {"frequency_cm-1": 279, "symmetry": "Ag", "relative_intensity": null, "raman_active": true, "kinetic_energy": "S 97%"}, {"frequency_cm-1": 292, "symmetry": "B1u (∥ c)", "relative_intensity": 0, "raman_active": false, "kinetic_energy": "S 57%, Sc 28%", "motion": "stretches Cu–S"}, {"frequency_cm-1": 295, "symmetry": "B3g", "relative_intensity": null, "raman_active": true, "kinetic_energy": "S 83%, Cu 16%", "motion": "stretches Cu–S"}, {"frequency_cm-1": 298, "symmetry": "Ag", "relative_intensity": null, "raman_active": true, "kinetic_energy": "S 87%", "motion": "stretches Cu–S"}, {"frequency_cm-1": 304, "symmetry": "B2u (∥ b)", "relative_intensity": 8, "raman_active": false, "kinetic_energy": "S 62%, Sc 23%", "motion": "stretches Cu–S"}, {"frequency_cm-1": 320, "symmetry": "B2u (∥ b)", "relative_intensity": 8, "raman_active": false, "kinetic_energy": "S 50%, Sc 49%"}]}, "structure": {"cell": {"a": 3.777, "b": 12.76, "c": 10.043}, "sites": [["Ca", "4c", 0, 0.2313, 0.25], ["Cu", "4c", 0, 0.5256, 0.25], ["Sc", "4a", 0, 0, 0], ["Se", "4c", 0, 0.9073, 0.25], ["S", "8f", 0, 0.3691, 0.5677]], "relaxed_in": "r²SCAN", "starting_structure": "a calculated one from the Open Quantum Materials Database"}, "ground_state": {"method": "r²SCAN", "program": "dft", "energy_above_hull_meV_per_atom": 33, "magnetic_order": "none"}, "notes_on_the_results": {"notes": ["The Born charges, as means over directions and each element's atoms, are 2.87 for Ca, 0.19 for Cu, 3.89 for Sc, −2.22 for Se and −2.37 for S. A line's dipole needn't follow from the mean Born charges, since their principal values run from 2.33 to 3.56 for Ca, from 2.11 to 4.85 for Sc, from −2.98 to −1.79 for Se and from −2.95 to −1.61 for S."]}, "run_times": {"this_property": ["r²SCAN DFPT Γ-point phonons, permittivity and Born charges with their ground state (12 atoms, 96 k-points, further k-points of its own for the field's response): 40 s on 16 vCPUs (AMD EPYC)."]}}